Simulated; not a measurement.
{"subject": "Segregation of Cu in place of Al to the Σ5 (310)[001] symmetric tilt boundary of NiAl (CsCl type)", "series": ["Guests in place of Al at the Σ5 (310)[001] symmetric tilt boundary of NiAl (CsCl type), in which the guest changes", "Cu in place of Al at the grain boundaries of NiAl (CsCl type), in which the boundary changes"], "method": "Plane-wave PAW r²SCAN in our DFT code, at a cutoff of 480 eV, with no spin–orbit coupling, zero-point energy or entropy. The periodic cell has 168 sites and one guest for every 0.78 nm² of the boundary, 8.6 Å from its images. Its size is fixed, and its second boundary, whose atoms are held, is 13.1 Å away. The learned potential PET-MAD proposed forms at the boundary from 34 starts. r²SCAN relaxed 4 of those forms, mostly the likeliest to be lowest. The perfect crystal, in a cell of 128 sites, was searched likewise. Throughout, the perfect crystal included, the guest replaces one Al atom. It may prefer another sort of site, which isn't compared here. A guest beside a vacancy wasn't tried, and a large one may lie lower there. Relaxations ran to 0.015 eV/Å, looser than the program's default, on 5 k-points with a Gaussian smearing of 0.25 eV. Each energy is a single point on 28 k-points, at a smearing of 0.15 eV, with a search for lower electronic states, extrapolated to no smearing. In those the program solves a few k-points and interpolates to the rest, which isn't its default, and the search's trials take a coarser mesh. The other cells' meshes are about as dense. The other methods are such single points on r²SCAN's lowest structures, scaled to their own volume of NiAl: PBEsol (360 eV, lengths × 0.9993) and RPBE (360 eV, lengths × 1.0186). Neighbours are an element's atoms up to 1.25 times as far as its nearest. A Bader charge is left out where the program warned that the basins are ill-defined. A segregation energy is a form's energy less that of the guest's lowest form in the perfect crystal, so a negative one means that the boundary binds it. Whether the guest would dissolve or precipitate isn't tested.", "known_errors": "In our tests on 6 cases in conducting compounds, twice the area moved the lowest segregation energy by 0.03 eV on average (3% of the mean size, and at most 0.05 eV), and the change in the work of separation by 0.02 eV on average (2% of the mean size, and at most 0.03 eV). Harder searches on other potentials found a form over 0.05 eV lower, in the bulk or at the boundary, in 1 of 20 random cases, and on the faces in 1 of 20. The wider cells were of NiAl, RuAl and TiN, the searches were in those, ZrN and TaN, and neither had a silicide or an antisite.", "lab_check": "Too few measurements could be compared to pass or fail our segregation energies in conducting compounds. Against the only one, a loosely measured free energy in NiAl, r²SCAN bound the guest too strongly, by 438% of the measured size.", "clean_boundary": {"method": "r²SCAN", "crystal": "CsCl type", "sigma": 5, "disorientation_deg": 36.87, "energy_J_m2": 1.22, "excess_volume_A": 0.39, "work_of_separation_J_m2": 3.52, "roomiest_hole_radius_A": 2.18, "roomiest_hole_radius_in_the_bulk_A": 1.6, "repeat_in_coincidence_cells": 1, "found_by": "A search of 664 trials on interatomic potentials, ranked by the learned PET-MAD, varied the grains' slide, the boundary's number of atoms and its repeat, at the crystal's composition. r²SCAN relaxed the lowest candidates, and this is the lowest of those that ended soundly, or the simplest that ties with it."}, "in_the_perfect_crystal": [{"form": "in place of Al", "r²SCAN": {"site_without_the_guest": {"neighbours": "8 Ni at a mean 2.48 Å and 6 Al at a mean 2.86 Å", "Voronoi_volume_A3": 11.7}, "guest_to_neighbours_A": {"Ni": [2.5, 2.5, 2.51, 2.51, 2.51, 2.51, 2.51, 2.51], "Al": [2.82, 2.82, 2.82, 2.82, 2.82, 2.82]}, "guest_Voronoi_volume_A3": 11.9, "largest_move_of_the_host_A": 0.04, "guest_Bader_charge_e": -0.11}}], "at_the_boundary": [{"form": "in place of Al, 1.3 Å from the plane", "such_places_per_nm2": 7.71, "r²SCAN": {"site_without_the_guest": {"neighbours": "6 Ni at a mean 2.48 Å and 6 Al at a mean 2.79 Å", "Voronoi_volume_A3": 12.9}, "guest_to_neighbours_A": {"Al": [2.4, 2.67, 2.67, 2.8, 2.8, 2.96], "Ni": [2.47, 2.47, 2.51, 2.52, 2.63, 2.63]}, "guest_Voronoi_volume_A3": 12.8, "largest_move_of_the_host_A": 0.14, "segregation_energy_eV": -0.52}}, {"form": "in place of Al, on the plane (the roomiest site)", "such_places_per_nm2": 3.86, "r²SCAN": {"site_without_the_guest": {"neighbours": "8 Ni at a mean 2.59 Å and 6 Al at a mean 2.96 Å", "Voronoi_volume_A3": 13.8}, "guest_to_neighbours_A": {"Ni": [2.62, 2.62, 2.62, 2.62, 2.67, 2.67, 2.67, 2.67], "Al": [2.8, 2.8, 2.81, 2.81, 3.06, 3.06]}, "guest_Voronoi_volume_A3": 14.0, "largest_move_of_the_host_A": 0.07, "segregation_energy_eV": 0.04}}, {"form": "in place of Al, 1.9 Å from the plane", "such_places_per_nm2": 7.71, "r²SCAN": {"site_without_the_guest": {"neighbours": "8 Ni at a mean 2.51 Å and 5 Al at a mean 2.89 Å", "Voronoi_volume_A3": 12.5}, "guest_to_neighbours_A": {"Ni": [2.49, 2.49, 2.55, 2.55, 2.55, 2.55, 2.59, 2.59], "Al": [2.62, 2.81, 2.81, 2.94, 2.97]}, "guest_Voronoi_volume_A3": 12.7, "largest_move_of_the_host_A": 0.1, "segregation_energy_eV": 0.09}}, {"form": "in place of Al, 2.9 Å from the plane (the tightest site)", "such_places_per_nm2": 7.71, "r²SCAN": {"site_without_the_guest": {"neighbours": "8 Ni at a mean 2.45 Å and 6 Al at a mean 2.90 Å", "Voronoi_volume_A3": 11.5}, "guest_to_neighbours_A": {"Ni": [2.44, 2.44, 2.47, 2.47, 2.48, 2.48, 2.49, 2.49], "Al": [2.7, 2.78, 2.83, 2.83, 2.96, 3.13]}, "guest_Voronoi_volume_A3": 11.6, "largest_move_of_the_host_A": 0.07, "segregation_energy_eV": 0.17}}], "lowest_form": {"segregation_energy_eV": {"r²SCAN": -0.52, "PBEsol": -0.51, "RPBE": -0.46}, "agreement": "The methods agree on the sign. In r²SCAN, PBEsol and RPBE the boundary binds the guest. They span 0.06 eV, or 12% of the largest.", "second_code": "On the same structures and the relaxations' k-points, VASP's r²SCAN differs from our DFT code's by -0.026 eV, or 5.0% of the value."}, "cohesion": {"method": "The cell is parted at the weakest cut that was found for the clean boundary (others may be as weak) by 13 Å of vacuum, with a dipole correction, and relaxed. The change in the work of separation is the guest's energy on the faces less that in its lowest form at the boundary (Rice and Wang's measure), so a positive one strengthens it and a negative one embrittles it. This is ideal brittle parting, with no plasticity, and it matters only as far as the guest gathers there. r²SCAN relaxed 4 of the potential's forms on the faces.", "lab_check": "Too few measurements could be compared to pass or fail our changes to cohesion in conducting compounds. r²SCAN had the right sign for 0 of 2 guests that mechanical tests find to strengthen NiAl's boundaries, or for 2 of 2 with the guest left where the cut finds it. No other compound was checked.", "doubts": ["Some of these results are doubtful; see the notes after them."], "with_the_guest_in_its_lowest_form_on_or_just_under_either_face": {"form": "in place of Al, in the outermost plane of a face that ends in Al and Ni", "r²SCAN": {"site_without_the_guest": {"neighbours": "4 Ni at a mean 2.41 Å and 4 Al at a mean 2.88 Å"}, "guest_to_neighbours_A": {"Ni": [2.42, 2.43, 2.47, 2.47], "Al": [2.68, 2.78, 2.78, 2.87]}, "largest_move_of_the_host_A": 0.1, "guest_Bader_charge_e": -0.18, "change_in_work_function_eV": 0.06, "segregation_energy_eV": -0.29}, "change_in_work_of_separation_eV_per_guest": {"r²SCAN": 0.23, "PBEsol": 0.26, "RPBE": 0.07}, "at_this_coverage": {"r²SCAN": {"J_m2": 0.05, "percent_of_the_clean_work": 1.3}}, "agreement": "The methods agree on the sign. In r²SCAN, PBEsol and RPBE it raises the work of separation of the boundary. They span 0.19 eV, or 73% of the largest."}, "with_the_guest_left_where_that_cut_finds_it": {"form": "in place of Al, 2.5 Å beneath the outermost plane of a face that ends in Ni, though open to the vacuum", "r²SCAN": {"site_without_the_guest": {"neighbours": "6 Ni at a mean 2.49 Å and 5 Al at a mean 2.89 Å"}, "guest_to_neighbours_A": {"Ni": [2.49, 2.49, 2.49, 2.5, 2.53, 2.53], "Al": [2.73, 2.82, 2.82, 2.83, 2.9]}, "largest_move_of_the_host_A": 0.15, "guest_Bader_charge_e": -0.14, "change_in_work_function_eV": -0.02, "segregation_energy_eV": 0.05}, "change_in_work_of_separation_eV_per_guest": {"r²SCAN": 0.57, "PBEsol": 0.58, "RPBE": 0.47}, "at_this_coverage": {"r²SCAN": {"J_m2": 0.12, "percent_of_the_clean_work": 3.3}}, "agreement": "The methods agree on the sign. In r²SCAN, PBEsol and RPBE it raises the work of this parting, which isn't the easiest. They span 0.11 eV, or 19% of the largest."}, "notes_on_the_results": {"doubts": ["In r²SCAN, on the faces, the cell without the guest is magnetic, which may be an artefact."]}}, "structure": {"about": "The lowest form at the boundary, relaxed in r²SCAN, in Å, from the guest outwards. The boundary is normal to z.", "cell": [[8.591, 0.0, 0.0], [0.0, 9.056, 0.0], [0.0, 0.0, 26.144]], "atoms": "Cu 0.00 0.00 0.00; Al 0.00 -0.01 2.40; Ni 1.46 0.94 -1.75; Ni -1.46 0.94 -1.75; Ni -1.46 -1.91 -0.72; Ni 1.46 -1.91 -0.72; Ni -1.49 1.73 1.29; Ni 1.50 1.73 1.29; Al 0.00 -0.92 -2.50; Al 0.00 2.61 -0.56; Al -2.80 -0.01 -0.01; Al 2.80 -0.01 -0.01; Al 0.00 -2.69 1.24; Al -2.87 0.00 2.53; Al 2.88 0.00 2.53; Al 0.00 1.80 -3.48; Al 2.86 -0.94 -2.58; Al -2.86 -0.94 -2.58; Al 2.86 2.68 -0.60; Al -2.86 2.68 -0.60; Ni -1.42 -1.85 3.25; Ni 1.43 -1.85 3.25; Al 0.00 -3.65 -1.64; Al 0.00 2.71 3.09; Al -2.86 -2.71 1.26; Al 2.87 -2.71 1.26; Ni -1.41 0.93 4.18; Ni 1.41 0.93 4.18; Ni 1.42 3.57 -2.47; Ni -1.42 3.57 -2.47; Ni 1.42 -0.01 -4.40; Ni -1.43 -0.01 -4.40; Ni 1.42 -2.75 -3.45; Ni -1.42 -2.75 -3.45; Ni -4.30 0.91 -1.69; Ni -4.29 -1.86 -0.73; Ni 1.42 4.52 0.09; Ni -1.42 4.52 0.09; Ni -4.29 1.68 1.24; Al 2.87 1.80 -3.48; Al -2.87 1.80 -3.48; Al 2.86 -3.65 -1.64; Al -2.86 -3.65 -1.64; Al -2.87 2.71 3.11; Al 2.87 2.71 3.11; Al 0.00 -0.91 5.08; Ni -1.43 -4.48 2.44; Ni 1.43 -4.48 2.44; Al 0.00 -3.63 4.17; Al 0.00 -1.83 -5.26; Ni -4.29 -1.86 3.27; Al -2.86 -0.91 5.10; Al 2.86 -0.91 5.10; Ni 1.43 2.70 -5.27; Ni -1.43 2.70 -5.27; Ni -4.29 0.93 4.23; Ni 4.30 3.58 -2.47; Ni 4.29 -0.01 -4.41; Ni 4.29 -2.75 -3.46; Al -2.86 -3.63 4.18; Al 0.00 4.48 -4.32; Al 2.86 -3.63 4.18; Ni 4.30 -4.52 0.09; Al 0.00 1.81 5.98; Al 2.86 -1.84 -5.27; Al -2.86 -1.84 -5.27; Al 0.00 0.90 -6.21; Ni -1.42 3.59 4.99; Ni 1.43 3.59 4.99; Ni -4.29 -4.48 2.45; Ni 1.43 -2.73 5.99; Ni -1.43 -2.73 5.99; Al 2.86 4.48 -4.32; Al -2.86 4.48 -4.32; Al -2.85 1.81 5.98; Al 2.85 1.81 5.98; Al 2.86 0.90 -6.21; Al -2.86 0.90 -6.21; Ni 1.43 0.00 6.93; Ni -1.43 0.00 6.93; Ni 1.43 -0.92 -7.08; Ni -1.43 -0.92 -7.08; Ni 1.43 -3.66 -6.13; Ni -1.43 -3.66 -6.13; Ni 4.29 2.69 -5.27; Ni -4.29 3.59 5.00; Ni -4.30 -2.73 5.98; Al 0.00 3.59 -7.07; Al 0.00 -1.82 7.79; Ni 4.30 0.01 6.93; Al 0.00 4.49 6.84; Ni 4.29 -0.92 -7.08; Ni 4.29 -3.66 -6.13; Ni 1.43 2.70 7.78; Ni -1.43 2.70 7.78; Ni 1.43 1.81 -8.07; Ni -1.43 1.81 -8.07; Al 0.00 -2.74 -7.96; Al 2.86 3.59 -7.07; Al -2.87 3.59 -7.07; Al 2.86 -1.82 7.79; Al -2.86 -1.82 7.79; Al 2.86 4.49 6.84; Al -2.86 4.49 6.84; Al 0.00 0.91 8.74; Al 2.86 -2.74 -7.96; Al -2.87 -2.74 -7.96; Al 0.00 -0.02 -8.89; Al 2.86 0.91 8.73; Al -2.86 0.91 8.73; Ni 4.29 2.70 7.78; Ni 4.29 1.81 -8.07; Al 2.86 -0.02 -8.89; Al -2.87 -0.02 -8.89; Ni 1.43 -3.66 8.65; Ni -1.43 -3.66 8.65; Ni 1.43 -0.91 9.61; Ni -1.43 -0.91 9.61; Ni 1.43 4.46 -8.84; Ni -1.44 4.46 -8.84; Ni 1.43 -1.79 -9.80; Ni -1.43 -1.79 -9.80; Al 0.00 3.59 9.59; Al 0.00 2.70 -9.96; Ni 4.29 -3.65 8.65; Ni 4.29 -0.91 9.60; Al 2.86 3.59 9.58; Al -2.87 3.59 9.58; Al 2.86 2.70 -9.96; Al -2.87 2.70 -9.96; Ni 1.43 0.84 -10.63; Ni -1.43 0.84 -10.63; Ni 4.29 4.46 -8.84; Al 0.00 -2.74 10.48; Ni 1.43 1.82 10.59; Ni -1.43 1.82 10.59; Ni 4.29 -1.79 -9.80; Al 0.00 -3.65 -10.54; Al 2.86 -2.73 10.48; Al -2.87 -2.74 10.48; Al 0.00 -0.01 11.42; Ni 4.29 0.84 -10.63; Al 2.86 -3.65 -10.54; Al -2.87 -3.65 -10.54; Ni 4.29 1.82 10.59; Al 2.86 -0.01 11.42; Al -2.87 -0.01 11.42; Al 0.00 -0.96 -11.81; Al 2.86 -0.96 -11.81; Al -2.87 -0.96 -11.81; Ni 1.43 4.47 11.36; Ni -1.44 4.47 11.36; Ni 1.43 3.71 -11.81; Ni -1.43 3.71 -11.81; Ni 1.43 -1.79 12.32; Ni -1.44 -1.79 12.32; Al 0.00 2.70 12.48; Ni 4.29 4.47 11.36; Al 2.86 2.70 12.48; Al -2.87 2.70 12.48; Ni 1.43 0.84 -12.99; Ni -1.43 0.84 -12.99; Ni 4.29 3.71 -11.81; Ni 4.29 -1.79 12.32; Al 0.00 -3.65 13.06; Ni 4.29 0.84 -12.99; Al 2.86 -3.65 13.06; Al -2.87 -3.65 13.06"}, "run_times": ["relaxations with the learned potential PET-MAD, which propose the guest's sites, 3 runs (128 to 168 atoms): 35 to 122 s each on 16 vCPUs (AMD EPYC).", "r²SCAN relaxation in our DFT code, 8 runs (128 to 168 atoms): 86 to 271 s each on 8 vCPUs (AMD EPYC).", "r²SCAN single point, with a search for lower electronic states, in our DFT code, 8 runs (128 to 168 atoms): 30 to 139 s each on one H200.", "PBEsol stresses of the perfect crystal, for its lattice, in our DFT code (2 atoms): 5 s on 16 vCPUs (AMD EPYC).", "PBEsol single point, with a search for lower electronic states, in our DFT code, 6 runs (128 to 168 atoms): 21 to 36 s each on one H200.", "PBEsol single point, with a search for lower electronic states, in our DFT code (128 atoms): 56 s on 16 vCPUs (AMD EPYC).", "RPBE stresses of the perfect crystal, for its lattice, in our DFT code (2 atoms): 7 s on 16 vCPUs (AMD EPYC).", "RPBE single point, with a search for lower electronic states, in our DFT code, 5 runs (128 to 168 atoms): 21 to 38 s each on one H200.", "RPBE single point, with a search for lower electronic states, in our DFT code (128 atoms): 88 s on 16 vCPUs (AMD EPYC).", "r²SCAN single point, with a search for lower electronic states, in our DFT code, 2 runs (168 atoms): 46 to 107 s each on one H100.", "r²SCAN relaxation in our DFT code, 5 runs (168 atoms): 21 to 33 s each on one H200.", "r²SCAN relaxation in our DFT code (168 atoms): 33 s on one H100.", "RPBE single point, with a search for lower electronic states, in our DFT code (168 atoms): 41 s on one H100."]}